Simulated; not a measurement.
{"series": "Ions by the loss of NtBu from Ta(NtBu)Fₙ, in the gas", "what_changes": "the number of F ligands, n", "about": "These values are gathered from the members' own records, and the series may have further members that aren't given here. A pair of members is compared in the methods that have both. The methods disagree on it if two put it in opposite orders, each by more than any stated margin, and it's otherwise too close to tell if one is within that margin. Signs are counted likewise. A percentage is null where the mean size is within the margin. Agreement between methods doesn't show that they're right.", "quantities": [{"quantity": "the threshold at 0 K of dissociative attachment, with the electron on what is lost, in eV", "methods_and_checks": ["A threshold is the least energy that an electron has to bring for the parts at rest, with no barrier or resonance calculated, and a negative one means that the step gives out energy. Single points in PySCF, in a triple-zeta basis with diffuse functions (quadruple zeta for CCSD(T)), on ωB97X-D3(BJ) structures, with a shared spin–orbit shift and, unless the value is vertical, zero-point energy. A member may never have been made. Each ion has the lowest form that any start reached. Other isomers weren't searched for, and may lie lower. Thresholds of attachment aren't checked against measurements."], "members": [{"member": "e⁻ + Ta(NtBu) → Ta + NtBu⁻", "note": "ωB97M-V is 0.36 eV from CCSD(T) for this value, so the main value is unsure. One determinant may give only part of the spin–orbit lowering of the free Ta, so thresholds that produce it may be too high.", "ωB97M-V": 5.23, "PBE0-D3(BJ)": 5.48, "r²SCAN-D4": 5.43, "B2GP-PLYP-D3(BJ)": 5.8, "CCSD(T)": 5.59}, {"member": "e⁻ + Ta(NtBu)F → TaF + NtBu⁻", "note": "In ωB97M-V, Ta(NtBu)F is a mixture of spins (⟨S²⟩ is 0.31, against 0.00 for a pure singlet), and no energy is corrected for that. In the reference determinant of CCSD(T), TaF is a mixture of spins (⟨S²⟩ is 2.16, against 2.00 for a pure triplet), which makes CCSD(T) and B2GP-PLYP-D3(BJ) less sure.", "ωB97M-V": 5.47, "PBE0-D3(BJ)": 5.72, "r²SCAN-D4": 5.81, "B2GP-PLYP-D3(BJ)": 5.99, "CCSD(T)": 5.68}, {"member": "e⁻ + Ta(NtBu)F2 → TaF2 + NtBu⁻", "note": "The methods disagree on the spin of TaF2: the doublet is lower in ωB97M-V, by up to 0.05 eV. The relaxed TaF2 is taken as the quartet in every method.", "ωB97M-V": 5.66, "PBE0-D3(BJ)": 5.62, "r²SCAN-D4": 5.59, "B2GP-PLYP-D3(BJ)": 6.01}, {"member": "e⁻ + Ta(NtBu)F3 → TaF3 + NtBu⁻", "ωB97M-V": 5.43, "PBE0-D3(BJ)": 5.67, "r²SCAN-D4": 5.64, "B2GP-PLYP-D3(BJ)": 5.91}], "agreement": {"margin": 0.05, "all methods": {"on_each_member's_sign": {"agree": 4, "disagree": 0}, "on_each_pair's_order": {"agree": 3, "disagree": 1, "too_close_to_tell": 2}}, "PBE0-D3(BJ) against ωB97M-V": {"on_each_member's_sign": {"agree": 4, "disagree": 0}, "on_each_pair's_order": {"agree": 3, "disagree": 1, "too_close_to_tell": 2}, "mean_difference": 0.175, "mean_absolute_difference_as_percent_of_the_mean_size": 3.6, "mean_absolute_difference_in_changes_between_members_as_percent_of_their_mean_size": 66.2}, "r²SCAN-D4 against ωB97M-V": {"on_each_member's_sign": {"agree": 4, "disagree": 0}, "on_each_pair's_order": {"agree": 3, "disagree": 1, "too_close_to_tell": 2}, "mean_difference": 0.17, "mean_absolute_difference_as_percent_of_the_mean_size": 3.8, "mean_absolute_difference_in_changes_between_members_as_percent_of_their_mean_size": 93.2}, "B2GP-PLYP-D3(BJ) against ωB97M-V": {"on_each_member's_sign": {"agree": 4, "disagree": 0}, "on_each_pair's_order": {"agree": 4, "disagree": 0, "too_close_to_tell": 2}, "mean_difference": 0.48, "mean_absolute_difference_as_percent_of_the_mean_size": 8.8, "mean_absolute_difference_in_changes_between_members_as_percent_of_their_mean_size": 52.6}, "CCSD(T) against ωB97M-V": {"on_each_member's_sign": {"agree": 2, "disagree": 0}, "on_each_pair's_order": {"agree": 1, "disagree": 0}, "mean_difference": 0.285, "mean_absolute_difference_as_percent_of_the_mean_size": 5.3, "mean_absolute_difference_in_changes_between_members_as_percent_of_their_mean_size": 62.5}}}, {"quantity": "the threshold at 0 K of dissociative ionisation, in eV", "methods_and_checks": ["A threshold is the least energy that an electron has to bring for the parts at rest, with no barrier or resonance calculated, and a negative one means that the step gives out energy. Single points in PySCF, in a triple-zeta basis with diffuse functions (quadruple zeta for CCSD(T)), on ωB97X-D3(BJ) structures, with a shared spin–orbit shift and, unless the value is vertical, zero-point energy. A member may never have been made. Each ion has the lowest form that any start reached. Other isomers weren't searched for, and may lie lower. The check that follows covers only the members that are marked as within it. On 16 measured thresholds of dissociative ionisation (of halomethanes, three hydrides and three carbonyls), ωB97M-V is off by a mean of 0.25 eV (2.1%), which passes the limit of 3% that was set beforehand, as do its trends."], "members": [{"member": "e⁻ + Ta(NtBu) → Ta⁺ + NtBu + 2 e⁻", "note": "CCSD(T) is unsure, since its triples move it by 0.77 eV for this value. One determinant may give only part of the spin–orbit lowering of the free Ta⁺, so thresholds that produce it may be too high.", "ωB97M-V": 13.22, "PBE0-D3(BJ)": 13.08, "r²SCAN-D4": 12.97, "B2GP-PLYP-D3(BJ)": 13.65, "CCSD(T)": 13.55}, {"member": "e⁻ + Ta(NtBu)F → TaF⁺ + NtBu + 2 e⁻", "note": "CCSD(T) is unsure, since its triples move it by 0.60 eV for this value. In ωB97M-V, Ta(NtBu)F is a mixture of spins (⟨S²⟩ is 0.31, against 0.00 for a pure singlet), and no energy is corrected for that.", "ωB97M-V": 13.49, "PBE0-D3(BJ)": 13.37, "r²SCAN-D4": 13.42, "B2GP-PLYP-D3(BJ)": 13.81, "CCSD(T)": 13.72}, {"member": "e⁻ + Ta(NtBu)F2 → TaF2⁺ + NtBu + 2 e⁻", "ωB97M-V": 13.93, "PBE0-D3(BJ)": 13.92, "r²SCAN-D4": 13.9, "B2GP-PLYP-D3(BJ)": 14.29}, {"member": "e⁻ + Ta(NtBu)F3 → TaF3⁺ + NtBu + 2 e⁻", "ωB97M-V": 14.0, "PBE0-D3(BJ)": 13.97, "r²SCAN-D4": 13.9, "B2GP-PLYP-D3(BJ)": 14.34}], "agreement": {"margin": 0.05, "all methods": {"on_each_member's_sign": {"agree": 4, "disagree": 0}, "on_each_pair's_order": {"agree": 5, "disagree": 0, "too_close_to_tell": 1}}, "PBE0-D3(BJ) against ωB97M-V": {"on_each_member's_sign": {"agree": 4, "disagree": 0}, "on_each_pair's_order": {"agree": 5, "disagree": 0, "too_close_to_tell": 1}, "mean_difference": -0.075, "mean_absolute_difference_as_percent_of_the_mean_size": 0.5, "mean_absolute_difference_in_changes_between_members_as_percent_of_their_mean_size": 17.3}, "r²SCAN-D4 against ωB97M-V": {"on_each_member's_sign": {"agree": 4, "disagree": 0}, "on_each_pair's_order": {"agree": 5, "disagree": 0, "too_close_to_tell": 1}, "mean_difference": -0.112, "mean_absolute_difference_as_percent_of_the_mean_size": 0.8, "mean_absolute_difference_in_changes_between_members_as_percent_of_their_mean_size": 24.8}, "B2GP-PLYP-D3(BJ) against ωB97M-V": {"on_each_member's_sign": {"agree": 4, "disagree": 0}, "on_each_pair's_order": {"agree": 5, "disagree": 0, "too_close_to_tell": 1}, "mean_difference": 0.362, "mean_absolute_difference_as_percent_of_the_mean_size": 2.7, "mean_absolute_difference_in_changes_between_members_as_percent_of_their_mean_size": 12.6}, "CCSD(T) against ωB97M-V": {"on_each_member's_sign": {"agree": 2, "disagree": 0}, "on_each_pair's_order": {"agree": 1, "disagree": 0}, "mean_difference": 0.28, "mean_absolute_difference_as_percent_of_the_mean_size": 2.1, "mean_absolute_difference_in_changes_between_members_as_percent_of_their_mean_size": 37.0}}}, {"quantity": "the threshold at 0 K of dissociative attachment, with the electron on what remains, in eV", "methods_and_checks": ["A threshold is the least energy that an electron has to bring for the parts at rest, with no barrier or resonance calculated, and a negative one means that the step gives out energy. Single points in PySCF, in a triple-zeta basis with diffuse functions (quadruple zeta for CCSD(T)), on ωB97X-D3(BJ) structures, with a shared spin–orbit shift and, unless the value is vertical, zero-point energy. A member may never have been made. Each ion has the lowest form that any start reached. Other isomers weren't searched for, and may lie lower. Thresholds of attachment aren't checked against measurements."], "members": [{"member": "e⁻ + Ta(NtBu) → Ta⁻ + NtBu", "note": "One determinant may give only part of the spin–orbit lowering of the free Ta⁻, so thresholds that produce it may be too high.", "ωB97M-V": 5.73, "PBE0-D3(BJ)": 5.54, "r²SCAN-D4": 5.49, "B2GP-PLYP-D3(BJ)": 6.25, "CCSD(T)": 5.94}, {"member": "e⁻ + Ta(NtBu)F → TaF⁻ + NtBu", "note": "In ωB97M-V, Ta(NtBu)F is a mixture of spins (⟨S²⟩ is 0.31, against 0.00 for a pure singlet), and no energy is corrected for that.", "ωB97M-V": 5.2, "PBE0-D3(BJ)": 5.23, "r²SCAN-D4": 5.3, "B2GP-PLYP-D3(BJ)": 5.69, "CCSD(T)": 5.44}, {"member": "e⁻ + Ta(NtBu)F2 → TaF2⁻ + NtBu", "note": "The methods disagree on the spin of TaF2⁻: the singlet is lower in r²SCAN-D4, by up to 0.10 eV. The relaxed TaF2⁻ is taken as the triplet in every method.", "ωB97M-V": 4.42, "PBE0-D3(BJ)": 4.61, "r²SCAN-D4": 4.8, "B2GP-PLYP-D3(BJ)": 4.87}, {"member": "e⁻ + Ta(NtBu)F3 → TaF3⁻ + NtBu", "ωB97M-V": 5.02, "PBE0-D3(BJ)": 5.12, "r²SCAN-D4": 5.16, "B2GP-PLYP-D3(BJ)": 5.42}], "agreement": {"margin": 0.05, "all methods": {"on_each_member's_sign": {"agree": 4, "disagree": 0}, "on_each_pair's_order": {"agree": 6, "disagree": 0}}, "PBE0-D3(BJ) against ωB97M-V": {"on_each_member's_sign": {"agree": 4, "disagree": 0}, "on_each_pair's_order": {"agree": 6, "disagree": 0}, "mean_difference": 0.0325, "mean_absolute_difference_as_percent_of_the_mean_size": 2.5, "mean_absolute_difference_in_changes_between_members_as_percent_of_their_mean_size": 29.4}, "r²SCAN-D4 against ωB97M-V": {"on_each_member's_sign": {"agree": 4, "disagree": 0}, "on_each_pair's_order": {"agree": 6, "disagree": 0}, "mean_difference": 0.095, "mean_absolute_difference_as_percent_of_the_mean_size": 4.2, "mean_absolute_difference_in_changes_between_members_as_percent_of_their_mean_size": 46.2}, "B2GP-PLYP-D3(BJ) against ωB97M-V": {"on_each_member's_sign": {"agree": 4, "disagree": 0}, "on_each_pair's_order": {"agree": 6, "disagree": 0}, "mean_difference": 0.465, "mean_absolute_difference_as_percent_of_the_mean_size": 9.1, "mean_absolute_difference_in_changes_between_members_as_percent_of_their_mean_size": 9.7}, "CCSD(T) against ωB97M-V": {"on_each_member's_sign": {"agree": 2, "disagree": 0}, "on_each_pair's_order": {"agree": 1, "disagree": 0}, "mean_difference": 0.225, "mean_absolute_difference_as_percent_of_the_mean_size": 4.1, "mean_absolute_difference_in_changes_between_members_as_percent_of_their_mean_size": 5.7}}}]}